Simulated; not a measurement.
{"formula": "Na2S", "space_group": "Pnma", "property": "dielectric response", "method": {"name": "r²SCAN perturbation theory, at 0 K", "program": "dft", "known_error": "In our tests against measurements, in r²SCAN, electronic permittivities of main-group and closed-shell compounds were typically 4% too high (65 crystals), and static ones under 20 were 4% off (85, mostly measured at room temperature)."}, "notes": ["The indices and the reflectance, at normal incidence, hold well below the gap and above the vibrations, and the polarisability is by Clausius and Mossotti's relation. A single permittivity is a mean over directions, and the single index and the reflectance follow from the mean electronic permittivity. The principal indices are listed lowest first, and the birefringence is their spread.", "Tensors have x along a and y in the plane of a and b, and a Born tensor is that of the atom at its site's listed position, with a row for each direction of the field. An element's sites are numbered in the structure's order.", "The listed frequencies are harmonic, at Γ and transverse, with each degenerate set given once. Stability away from Γ wasn't calculated.", "The remaining notes are on the crystal's structure and ground state.", "A real form can lie above another if it is made at high pressure or temperature. DFT can also misrank two forms, as r²SCAN puts rutile above anatase, and hcp Co above bcc.", "The gap in r²SCAN is typically 20 to 30% too narrow, by our tests."], "values": {"static_permittivity": 9.83, "electronic_permittivity": 3.53, "ionic_permittivity": 6.3, "refractive_index": 1.88, "principal_refractive_indices": [1.873, 1.877, 1.883], "birefringence": 0.01, "reflectance_below_the_gap": 0.093, "electronic_polarisability_Å3_per_formula_unit": 6.92, "static_permittivity_tensor": [[10.7, 0, 0], [0, 9.64, 0], [0, 0, 9.09]], "electronic_permittivity_tensor": [[3.55, 0, 0], [0, 3.51, 0], [0, 0, 3.52]], "born_charges_e": [{"site": "Na1", "mean": 1.1, "tensor": [[1.08, 0, 0.04], [0, 1.14, 0], [0.05, 0, 1.07]]}, {"site": "Na2", "mean": 0.93, "tensor": [[0.95, 0, -0.02], [0, 0.88, 0], [-0.02, 0, 0.95]]}, {"site": "S", "mean": -2.02, "tensor": [[-2.03, 0, 0], [0, -2.02, 0], [-0.03, 0, -2.01]]}], "infrared_active_frequencies_cm-1": [90, 93, 136, 158, 162, 184, 190, 215, 222, 224, 257, 261], "permittivity_that_each_adds": [0.93, 0.6, 1.44, 0.62, 0.39, 0.97, 0.23, 0.07, 0.61, 0.0, 0.41, 0.04], "other_optical_frequencies_cm-1": [61, 97, 103, 112, 124, 129, 136, 138, 140, 144, 170, 176, 183, 204, 208, 218, 222, 230, 233, 254, 259], "highest_polar_longitudinal_frequency_cm-1": 316}, "measured": ["Measured on Na2S (Fm-3m): static permittivity 5."], "structure": {"cell": {"a": 7.097, "b": 4.29, "c": 8.327}, "sites": [["Na", "4c", 0.0233, 0.25, 0.1688], ["Na", "4c", 0.1454, 0.25, 0.5723], ["S", "4c", 0.2536, 0.25, 0.8868]], "relaxed_in": "r²SCAN", "starting_structure": "a calculated one from the Materials Project"}, "ground_state": {"method": "r²SCAN", "program": "dft", "energy_above_hull_meV_per_atom": 35, "magnetic_order": "none"}, "notes_on_the_results": {"notes": ["Of the 6.30 that the ions add to the mean permittivity, 1.44 comes from the vibration at 136 cm⁻¹ (kinetic energy 77% Na and 23% S), 0.97 from that at 184 cm⁻¹ (53% Na and 47% S) and 0.93 from that at 90 cm⁻¹ (86% Na and 14% S). The polar vibrations' mean frequency, weighted by what each adds and taken over inverse squares, is 133 cm⁻¹.", "The lowest optical vibration's kinetic energy is 52% Na and 48% S, and the highest one's 54% S and 46% Na.", "The structure's symmetry forbids piezoelectricity.", "The remaining notes are on the crystal's structure and ground state.", "The crystal lies 35 meV per atom above another structure of this formula, a measured one (COD 4344366) in space group Fm-3m."]}, "run_times": {"this_property": ["r²SCAN DFPT Γ-point phonons, permittivity and Born charges with their ground state (12 atoms, 60 k-points, further k-points of its own for the field's response): 40 s on 16 vCPUs (Intel Xeon)."]}}